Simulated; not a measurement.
{"formula": "AuSbS2", "space_group": "R-3m", "property": "Mössbauer parameters", "of": {"nucleus": "197Au"}, "method": {"name": "r²SCAN+rVV10", "program": "dft", "known_error": "Those of linear gold(I) were 11 to 38% too small, and those of square-planar gold(III) up to 1.9 mm/s off, most of all where the measured one is near zero."}, "notes": ["Spin–orbit coupling is left out, which can move the gradients at and beside Au and Sb. In our tests it moved some heavy elements' by next to nothing, and Bi's in Bi₂Se₃ by over half.", "The remaining notes are on the crystal's structure and ground state.", "Without spin–orbit coupling, a narrow gap in r²SCAN+rVV10 of a compound of Sb, Te, Hg or Tl can be too wide as well as too narrow."], "caution": "The crystal's structure or ground state is in some doubt; see the notes after the results.", "values": {"sites": {"Au": {"isomer_shift_mm_per_s": null, "quadrupole_splitting_mm_per_s": -4.88, "Vzz_1e21_V_per_m2": -46.0, "asymmetry": 0, "Vzz_axis": "along c (towards a neighbouring S)"}}}, "structure": {"cell": {"a": 4.031, "c": 22.321}, "sites": [["Au", "3a", 0, 0, 0], ["Sb", "3b", 0, 0, 0.5], ["S", "6c", 0, 0, 0.1015]], "relaxed_in": "r²SCAN+rVV10", "starting_structure": "a calculated one from the Alexandria database"}, "ground_state": {"method": "r²SCAN+rVV10", "program": "dft", "energy_above_hull_meV_per_atom": 138, "magnetic_order": "none"}, "notes_on_the_results": {"notes": ["The parameters are for atoms at rest. Velocities are for the γ ray of 77.3 keV. The splitting has the sign of eQVzz, for the ground level's tabulated quadrupole moment Q of +547 mb (Stone, IAEA, INDC(NDS)-0833, 2021).", "At Au the isomer shift comes out as +1.84 mm/s.", "By Löwdin's projections in the DFT code, Au's d orbitals hold 9.67 electrons, and dxy + dx²−y² − (dxz + dyz)/2 − dz² is +0.26, with z along the axis of Vzz. These counts move charge from anions to cations, so they compare only between sites with like neighbours, and to about 0.03 electron. A positive imbalance makes Vzz more positive, but uneven p orbitals, which aren't counted, often outweigh it.", "The isomer shift is against a source in Pt, from the density at the nucleus by a straight line that is fitted to the measured shifts of 12 sites. It misses those by nearly a fifth of their range, so the shift isn't given as a value.", "The remaining notes are on the crystal's structure and ground state.", "Another structure of this formula, one built by analogy in space group C2/c, lies 92 meV per atom below the crystal."]}, "run_times": {"this_property": ["r²SCAN+rVV10 single point with electric field gradients (4 atoms, 400 k-points): 9 s on 4 vCPUs (Intel Xeon).", "r²SCAN+rVV10 single point (4 atoms, 400 k-points): 9 s on 4 vCPUs (Intel Xeon).", "Together these used 72 vCPU-seconds."]}}